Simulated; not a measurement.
{"formula": "ZnInGaO4", "crystal": "ordered InGaZnO4", "space_group": "R3m", "property": "how much a point defect lowers the lattice thermal conductivity", "of": {"defect": "Cr on Zn's site", "site": "3a (0, 0, -0.0004)", "charge": 2, "unpaired_electrons": 2, "guest's_distance_from_that_site_in_r²SCAN_Å": 0.12, "masses_amu": {"Cr": 52.0, "Zn": 65.4}, "1e20_per_cm3_as_percent_of_the_atoms": 0.12}, "series": ["Defects on Zn's site in ordered InGaZnO4, at a charge of +2, as scatterers of heat", "Cr on Zn's site in ordered InGaZnO4, at each charge, as a scatterer of heat", "Cr on Zn's site in different crystals, at a charge of +2, as a scatterer of heat"], "method": {"programs": "VASP 6.6.1 for the forces, phono3py 4.13 for three-phonon scattering and the Boltzmann equation, FourPhonon 1.3 for four-phonon scattering, and our own scripts for the sum over the three lowest branches, isotope scattering (by Tamura's formula), relaxations, force constants and T-matrix", "steps": ["The defect's spin and starting structure were taken from a separate search of ours in VASP, among several structures. By that search's energies in r²SCAN, set against HSE06's band edges, this is its stable charge for Fermi levels from 0.61 to 2.26 eV above the valence-band top, in a gap of 3.03 eV.", "It was relaxed in r²SCAN in supercells of 63 and 175 sites, and from r²SCAN's structure in HSE06 and in PBEsol in 63, each at that method's own lattice constants, in a uniform background charge, with its spin held. Its distances and stretching constants are given for the large supercell in r²SCAN, and for the small one in the other two. ", "In each of those, force constants were calculated for the guest and its first neighbours, and for any far-moved or spin-bearing atoms and their neighbours, by moves of ±0.02 Å, with symmetry used for equivalent atoms. In r²SCAN's small supercell that was done for the nearest 15 atoms, out to about the second neighbours, and every method takes the outer ones' part from there. HSE06 and PBEsol take the change from the small supercell to the large one from r²SCAN. Further out, to about 9 Å, the change in the force constants comes from the defect's strain and the pure crystal's third-order constants.", "Each phonon's rate of scattering is the T-matrix's, which holds to all orders for one defect in an endless crystal (after Mingo and others, 2010). It's averaged over the defect's orientations, multiplied by the concentration, and added to the phonon's other rates. A rate that is given for a frequency is a weighted mean over the phonons within about 12% of it, each scaled to it as the fourth power (or within about 20% and as the square, for the pure crystal's). So near a sharp resonance it can be far from the rate at that very frequency. Mass and bonds interfere, so their separate parts don't add up to the whole. A resonance here is a frequency at which one scattering channel's phase shift rises through an odd multiple of π/2, where that channel scatters as strongly as it can. It may be sharp or very broad, and is counted only if the shift goes on by at least 0.1π before it falls back. The shifts are found with the crystal's spectrum smoothed over about 0.2% of its highest frequency, so a resonance that needs a sharper feature of that spectrum, such as a flat band's edge, isn't counted. In 200 tests on coarser grids of frequencies and wavevectors, 96% gave the same result within 3%. In the others the lowest resonance moved by up to 60%, or was found on only one grid.", "The pure crystal was relaxed in each method, at 0 K and with no thermal expansion. HSE06's was relaxed in r²SCAN with the hybrid's change in the forces and stress added, as found in a supercell of 63 atoms.", "Its harmonic force constants come from moving each atom by ±0.02 Å, in r²SCAN in a supercell of 224 atoms. HSE06's and PBEsol's are those, plus the method's own difference from r²SCAN in 63 atoms. Each supercell has one k-point, away from Γ, and a cutoff of 420 eV. The dipoles' long-range part has VASP's Born charges in PBEsol, and the electronic permittivity in r²SCAN from our DFT code. It's multiplied by 1.07 in HSE06 and 0.89 in PBEsol, as fitted to their distant force constants.", "Its third- and fourth-order constants were fitted to the forces in small, randomly shaken supercells, in r²SCAN and in PBEsol. HSE06 has no fit of its own. It takes r²SCAN's, with the third order multiplied by 0.97, the ratio of the two methods' cubic forces in one shaken supercell.", "The conductivity is the lattice's alone, with three-phonon, four-phonon and natural isotope scattering, and is a mean over directions unless one is named. Relaxation times were summed over a mesh of 4,761 wavevectors, except in the three lowest branches, which our own script summed over 6,000 distinct ones that crowd towards Γ. There the three- and four-phonon rates are interpolated, with the three-phonon ones near Γ calculated on meshes two and four times as fine. For longer waves than were calculated, both are taken to fall as the square of the frequency. What the full solution of the Boltzmann equation adds to the relaxation times' result was taken from a mesh of 729 wavevectors, and the tunnelling between branches was added."], "known_error": "This method missed our pass mark against measurements at 300 K. For 11 impurities that give few free carriers, r²SCAN's added thermal resistivity is typically off by a factor of 1.6, either way, where the mark was 1.5. The worst three are off by 2.5 to 3, and the conductivity itself typically by 22%. Of 21 pairs of their samples that differ clearly, 15 are in the right order. A twelfth impurity gave no result. No oxide is in that check. It's much worse for dopants that give free carriers. For five in Si, 3C-SiC and GaN, the measured added resistivity is typically four times r²SCAN's, and can be far more, probably because the carriers' own scattering is left out. So these values aren't those of a crystal with that many free carriers. The change in the force constants is cut off beyond the nearest atoms, in every method alike. Against r²SCAN's own forces for a frozen sound wave, on ten dopants, that put the bonds' part of the scattering off by about 10% in the middle of the acoustic band, and by a typical factor of 1.5 (2.7 at worst) at the lowest frequencies tested, either way. Against published calculations of 12 defects, r²SCAN's added resistivity is within 40% for nine. For three shallow dopants it's about two to four times smaller than theirs, which we haven't explained."}, "results": {"r²SCAN": {"mean_conductivity_at_300_K_without_free_carriers_W_per_m_K": {"pure": 24.6, "1e17 per cm³": 24.6, "1e18 per cm³": 24.6, "1e19 per cm³": 24.1, "1e20 per cm³": 21.0, "1e21 per cm³": 13.2}, "defects_per_cm3_that_lower_it_by": {"a tenth": 5.9e+19, "half": "over 1e21"}, "with_1e20_defects_per_cm3": {"fall_at_300_K_percent": 15, "added_thermal_resistivity_at_300_K_m_K_per_kW": 7.1, "conductivity_at_300_K_with_part_of_the_scattering_W_per_m_K": {"the change of mass alone": 24.4, "the change of the bonds alone": 21.1}, "other_conductivities_W_per_m_K": {"across c, at 300 K": {"pure": 27.8, "with_defects": 23.4}, "along c, at 300 K": {"pure": 18.2, "with_defects": 16.1}, "at 200 K": {"pure": 43.5, "with_defects": 34.1}, "at 400 K": {"pure": 17.2, "with_defects": 15.3}, "at 600 K": {"pure": 10.6, "with_defects": 9.84}, "with boundaries that limit free paths to 20 nm, at 300 K": {"pure": 5.76, "with_defects": 4.98}, "with boundaries that limit free paths to 100 nm, at 300 K": {"pure": 10.4, "with_defects": 8.48}, "with boundaries that limit free paths to 1000 nm, at 300 K": {"pure": 17.0, "with_defects": 13.8}}, "below_which_half_of_the_heat_is_carried_by_relaxation_times_at_300_K": {"frequency_THz": {"pure": 1.7}, "free_path_nm": {"pure": 180}}, "mean_scattering_rates_of_phonons_at_300_K_per_ns": {"0.5 THz": {"by_the_defects": 0.016, "by_their_mass_alone": 0.00022, "by_their_bonds_alone": 0.016, "in_the_pure_crystal": 1.8}, "1 THz": {"by_the_defects": 0.39, "by_their_mass_alone": 0.0039, "by_their_bonds_alone": 0.38, "in_the_pure_crystal": 8.0}, "1.5 THz": {"by_the_defects": 3.3, "by_their_mass_alone": 0.023, "by_their_bonds_alone": 3.3, "in_the_pure_crystal": 21}, "2 THz": {"by_the_defects": 19, "by_their_mass_alone": 0.09, "by_their_bonds_alone": 19, "in_the_pure_crystal": 37}, "3 THz": {"by_the_defects": 49, "by_their_mass_alone": 1.1, "by_their_bonds_alone": 49, "in_the_pure_crystal": 130}, "4 THz": {"by_the_defects": 61, "by_their_mass_alone": 4.1, "by_their_bonds_alone": 58, "in_the_pure_crystal": 170}}}, "lowest_resonance": {"frequency_THz": 2.5}, "the_guest's_neighbours": [{"to": "3 O", "distance_Å": 1.8, "stretching_constant_eV_per_Å2": 14.8}, {"to": "1 O", "stretching_constant_eV_per_Å2": 7.4}, {"to": "1 O", "distance_Å": 2.18, "stretching_constant_eV_per_Å2": -0.6}], "Zn's_neighbours_in_the_pure_crystal": [{"to": "1 O", "distance_Å": 1.97, "stretching_constant_eV_per_Å2": 5.5}, {"to": "3 O", "distance_Å": 2.0, "stretching_constant_eV_per_Å2": 4.9}, {"to": "1 O", "distance_Å": 2.52, "stretching_constant_eV_per_Å2": -0.7}], "principal_stiffnesses_against_moving_that_atom_alone_eV_per_Å2": {"Cr": [19.9, 34.3, 34.3], "Zn in the pure crystal": [10.4, 10.4, 11.0]}}, "HSE06": {"mean_conductivity_at_300_K_without_free_carriers_W_per_m_K": {"pure": 25.5, "1e17 per cm³": 25.5, "1e18 per cm³": 25.4, "1e19 per cm³": 24.9, "1e20 per cm³": 21.5, "1e21 per cm³": 13.4}, "defects_per_cm3_that_lower_it_by": {"a tenth": 5.3e+19, "half": "over 1e21"}, "with_1e20_defects_per_cm3": {"fall_at_300_K_percent": 16, "added_thermal_resistivity_at_300_K_m_K_per_kW": 7.4, "conductivity_at_300_K_with_part_of_the_scattering_W_per_m_K": {"the change of mass alone": 25.3, "the change of the bonds alone": 21.5}, "other_conductivities_W_per_m_K": {"across c, at 300 K": {"pure": 28.7, "with_defects": 23.9}, "along c, at 300 K": {"pure": 19.1, "with_defects": 16.5}, "at 200 K": {"pure": 44.8, "with_defects": 34.5}, "at 400 K": {"pure": 17.8, "with_defects": 15.6}, "at 600 K": {"pure": 11.0, "with_defects": 10.1}, "with boundaries that limit free paths to 20 nm, at 300 K": {"pure": 5.88, "with_defects": 5.07}, "with boundaries that limit free paths to 100 nm, at 300 K": {"pure": 10.7, "with_defects": 8.63}, "with boundaries that limit free paths to 1000 nm, at 300 K": {"pure": 17.4, "with_defects": 13.9}}, "below_which_half_of_the_heat_is_carried_by_relaxation_times_at_300_K": {"frequency_THz": {"pure": 1.7}, "free_path_nm": {"pure": 180}}, "mean_scattering_rates_of_phonons_at_300_K_per_ns": {"0.5 THz": {"by_the_defects": 0.019, "by_their_mass_alone": 0.00021, "by_their_bonds_alone": 0.019, "in_the_pure_crystal": 1.7}, "1 THz": {"by_the_defects": 0.44, "by_their_mass_alone": 0.0036, "by_their_bonds_alone": 0.44, "in_the_pure_crystal": 8.2}, "1.5 THz": {"by_the_defects": 3.8, "by_their_mass_alone": 0.021, "by_their_bonds_alone": 3.7, "in_the_pure_crystal": 20}, "2 THz": {"by_the_defects": 24, "by_their_mass_alone": 0.076, "by_their_bonds_alone": 24, "in_the_pure_crystal": 35}, "3 THz": {"by_the_defects": 58, "by_their_mass_alone": 0.86, "by_their_bonds_alone": 57, "in_the_pure_crystal": 120}, "4 THz": {"by_the_defects": 59, "by_their_mass_alone": 4.0, "by_their_bonds_alone": 57, "in_the_pure_crystal": 170}}}, "lowest_resonance": {"frequency_THz": 2.5}, "the_guest's_neighbours": [{"to": "3 O", "distance_Å": 1.79, "stretching_constant_eV_per_Å2": 15.2}, {"to": "1 O"}, {"to": "1 O", "distance_Å": 2.2, "stretching_constant_eV_per_Å2": -1.6}], "Zn's_neighbours_in_the_pure_crystal": [{"to": "1 O", "distance_Å": 1.98, "stretching_constant_eV_per_Å2": 5.2}, {"to": "3 O", "distance_Å": 2.0, "stretching_constant_eV_per_Å2": 4.9}, {"to": "1 O", "distance_Å": 2.54, "stretching_constant_eV_per_Å2": -0.8}], "principal_stiffnesses_against_moving_that_atom_alone_eV_per_Å2": {"Cr": [19.6, 36.1, 36.1], "Zn in the pure crystal": [10.7, 10.7, 10.9]}}, "PBEsol": {"mean_conductivity_at_300_K_without_free_carriers_W_per_m_K": {"pure": 23.3, "1e17 per cm³": 23.3, "1e18 per cm³": 23.3, "1e19 per cm³": 22.8, "1e20 per cm³": 19.9, "1e21 per cm³": 12.6}, "defects_per_cm3_that_lower_it_by": {"a tenth": 6e+19, "half": "over 1e21"}, "with_1e20_defects_per_cm3": {"fall_at_300_K_percent": 15, "added_thermal_resistivity_at_300_K_m_K_per_kW": 7.4, "conductivity_at_300_K_with_part_of_the_scattering_W_per_m_K": {"the change of mass alone": 23.1, "the change of the bonds alone": 20.0}, "other_conductivities_W_per_m_K": {"across c, at 300 K": {"pure": 26.2, "with_defects": 22.1}, "along c, at 300 K": {"pure": 17.5, "with_defects": 15.5}, "at 200 K": {"pure": 41.0, "with_defects": 32.3}, "at 400 K": {"pure": 16.3, "with_defects": 14.5}, "at 600 K": {"pure": 10.2, "with_defects": 9.44}, "with boundaries that limit free paths to 20 nm, at 300 K": {"pure": 5.48, "with_defects": 4.73}, "with boundaries that limit free paths to 100 nm, at 300 K": {"pure": 9.81, "with_defects": 8.02}, "with boundaries that limit free paths to 1000 nm, at 300 K": {"pure": 16.0, "with_defects": 13.0}}, "below_which_half_of_the_heat_is_carried_by_relaxation_times_at_300_K": {"frequency_THz": {"pure": 1.6}, "free_path_nm": {"pure": 190}}, "mean_scattering_rates_of_phonons_at_300_K_per_ns": {"0.5 THz": {"by_the_defects": 0.018, "by_their_mass_alone": 0.00024, "by_their_bonds_alone": 0.018, "in_the_pure_crystal": 1.9}, "1 THz": {"by_the_defects": 0.43, "by_their_mass_alone": 0.0043, "by_their_bonds_alone": 0.43, "in_the_pure_crystal": 8.4}, "1.5 THz": {"by_the_defects": 3.7, "by_their_mass_alone": 0.025, "by_their_bonds_alone": 3.6, "in_the_pure_crystal": 22}, "2 THz": {"by_the_defects": 23, "by_their_mass_alone": 0.1, "by_their_bonds_alone": 24, "in_the_pure_crystal": 40}, "3 THz": {"by_the_defects": 40, "by_their_mass_alone": 1.5, "by_their_bonds_alone": 39, "in_the_pure_crystal": 120}, "4 THz": {"by_the_defects": 65, "by_their_mass_alone": 5.1, "by_their_bonds_alone": 63, "in_the_pure_crystal": 190}}}, "lowest_resonance": {"frequency_THz": 2.4}, "the_guest's_neighbours": [{"to": "3 O", "distance_Å": 1.8, "stretching_constant_eV_per_Å2": 14.0}, {"to": "1 O", "stretching_constant_eV_per_Å2": 6.0}, {"to": "1 O", "distance_Å": 2.15, "stretching_constant_eV_per_Å2": -0.3}], "Zn's_neighbours_in_the_pure_crystal": [{"to": "1 O", "distance_Å": 1.97, "stretching_constant_eV_per_Å2": 5.4}, {"to": "3 O", "distance_Å": 2.0, "stretching_constant_eV_per_Å2": 4.7}, {"to": "1 O", "distance_Å": 2.52, "stretching_constant_eV_per_Å2": -0.7}], "principal_stiffnesses_against_moving_that_atom_alone_eV_per_Å2": {"Cr": [19.5, 33.0, 33.0], "Zn in the pure crystal": [10.0, 10.0, 10.5]}}}, "structure": {"host": {"cell_in_Å": {"r²SCAN": {"a": 3.317, "c": 25.809}, "HSE06": {"a": 3.313, "c": 25.837}, "PBEsol": {"a": 3.317, "c": 25.791}}, "sites_in_r²SCAN": [["Zn", "3a", 0.0, 0.0, -0.0004], ["In", "3a", 0.0, 0.0, 0.2153], ["Ga", "3a", 0.0, 0.0, 0.4313], ["O", "3a", 0.0, 0.0, 0.0973], ["O", "3a", 0.0, 0.0, 0.3548], ["O", "3a", 0.0, 0.0, 0.507], ["O", "3a", 0.0, 0.0, 0.9232]], "starting_structure": "a calculated one from the Materials Project"}, "the_guest's_place_in_r²SCAN_as_fractions_of_the_cell": [0.0, 0.0, 0.005], "nearby_atoms_in_r²SCAN_in_Å_from_the_guest_with_x_along_a_and_y_in_the_plane_of_a_and_b": [["Cr", 0.0, 0.0, 0.0], ["O", -1.54, -0.89, 0.33], ["O", 0.0, 1.77, 0.33], ["O", 1.54, -0.89, 0.33], ["O", 0.0, 0.0, -1.88], ["O", 0.0, 0.0, 2.18], ["Ga", -1.67, -0.96, 2.5], ["Ga", 0.0, 1.92, 2.5], ["Ga", 1.67, -0.96, 2.5], ["Zn", 1.67, -2.94, -0.14], ["Zn", 1.71, 2.91, -0.14], ["Zn", -1.71, 2.91, -0.14], ["Zn", 3.38, 0.03, -0.14], ["Zn", -3.38, 0.03, -0.15], ["Zn", -1.67, -2.94, -0.14]]}, "notes": {"on all the methods": ["These values are for this defect alone, spread at random, with no clusters or precipitates. The higher concentrations may be far more than the crystal can dissolve.", "A charged defect comes with free carriers or with other defects that balance its charge, and their own scattering is left out, as is any heat that carriers conduct. For a shallow dopant, the free carriers can scatter more than the dopant does.", "The charge's pull on the ions is included only within the supercell. In 16 tests in r²SCAN, carrying it on to 11 Å by Coulomb's law typically raised the added resistivity by about 10% (from −4 to +21%), so it's probably a little low here, unless other charges screen that pull. The rates at the lowest frequencies typically rose by half, and at most nearly threefold, while some others fell. In 56 more tests it moved the lowest resonance by over 10% in about a tenth, and at most by a factor of two.", "Scattering by the defect's spin, or by its hopping between equivalent distortions, is left out.", "In r²SCAN the defect has less symmetry in the small supercell than in the large one. So where HSE06 and PBEsol split neighbours or stiffnesses that are alike in r²SCAN, that's probably their small supercell's doing.", "Spin–orbit coupling is left out.", "In r²SCAN, the added resistivity at 1e20 per cm³ changes by 0.19% without the finest mesh of wavevectors, by relaxation times, and by 6.9% if the second neighbours' own force constants come from the strain alone.", "The real material's atoms are disordered, which scatters phonons strongly. This ordered model conducts much better, so a defect lowers its conductivity by a larger share.", "The pure crystal's own force constants and scattering rates were calculated once beforehand, in 1,491 core-hours, which the runs below leave out.", "VASP prints its BRMIX warning once in a charged cell's first, rough run, since that starts from neutral atoms' density. That one is harmless."]}, "run_times": ["r²SCAN relaxation in VASP (63 atoms): 1,456 s on 16 vCPUs (Intel Xeon).", "r²SCAN force constants in VASP, 5 runs (63 atoms): 1,824 to 3,047 s each on 16 vCPUs (AMD EPYC, Intel Xeon).", "the change in the force constants, and the supercell's stability, 4 runs: 1 to 2 s each on 4 vCPUs (AMD EPYC, Intel Xeon).", "r²SCAN relaxation in VASP, 2 runs (175 atoms): 1,364 to 5,827 s each on 32 vCPUs (AMD EPYC, Intel Xeon).", "r²SCAN force constants in VASP, 4 runs (175 atoms): 4,609 to 6,481 s each on 32 vCPUs (Intel Xeon).", "the T-matrix, and the Boltzmann equation in phono3py, 3 runs: 171 to 247 s each on 16 vCPUs (AMD EPYC, Intel Xeon).", "the scattering's phase shifts, for any resonances, 3 runs: 71 to 76 s each on 16 vCPUs (Intel Xeon).", "HSE06 relaxation in VASP, 2 runs (63 atoms): 684 to 2,252 s each on 32 vCPUs (AMD EPYC).", "HSE06 single point, with the orbitals' phases, in VASP (63 atoms): 567 s on 32 vCPUs (Intel Xeon).", "HSE06 force constants in VASP, 5 runs (63 atoms): 2,469 to 3,598 s each on 32 vCPUs (AMD EPYC, Intel Xeon).", "PBEsol relaxation in VASP (63 atoms): 522 s on 16 vCPUs (Intel Xeon).", "PBEsol force constants in VASP (63 atoms): 2,945 s on 16 vCPUs (AMD EPYC)."]}